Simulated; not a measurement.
{"formula": "Ba5Sb2AsO", "space_group": "Cmc2_1", "property": "a calculation that gave no result", "of": {"calculation": "a fit to the energies of spin orders", "settings": {"transition": "Néel"}}, "method": {"name": "a fit to the energies of spin orders, for the crystal as relaxed in r²SCAN+rVV10", "program": "The DFT code for the ground state"}, "notes": ["The remaining notes are on the crystal's structure and ground state.", "r²SCAN+rVV10 can choose the wrong magnetic order, or give one to a crystal that really has none."], "caution": "The crystal's structure or ground state is in some doubt; see the notes after the results.", "structure": {"cell": {"a": 5.092, "b": 19.444, "c": 12.717}, "sites": [["Ba", "4a", 0, 0.0465, 0], ["Ba", "4a", 0, 0.1385, 0.2817], ["Ba", "4a", 0, 0.142, 0.6629], ["Ba", "4a", 0, 0.2396, 0.9478], ["Ba", "4a", 0, 0.4976, 0.2319], ["Sb", "4a", 0, 0.3262, 0.6031], ["Sb", "4a", 0, 0.4143, 0.9763], ["As", "4a", 0, 0.3425, 0.3431], ["O", "4a", 0, -0.0149, 0.6953]], "relaxed_in": "r²SCAN+rVV10", "starting_structure": "a calculated one from the Alexandria database"}, "ground_state": {"method": "r²SCAN+rVV10", "program": "dft", "energy_above_hull_meV_per_atom": 78, "magnetic_order": "antiferromagnetic"}, "notes_on_the_results": {"notes": ["The calculation in r²SCAN+rVV10 gave no ordering temperature. The couplings were to be fitted to the energies of collinear orders. 13 runs were made, in cells of up to 36 atoms, of which 7 are left out, for moments that changed their sizes or directions. The k-meshes have 16 to 48 points. That leaves too few to fix the couplings, so there are no values. Spins that turn over or change size with their order don't follow a Heisenberg model.", "The remaining notes are on the crystal's structure and ground state.", "The crystal's relaxation moved far from the starting structure.", "In r²SCAN+rVV10, a gap as narrow as this crystal's is often half the real one, or less."]}, "run_times": {"this_calculation": ["r²SCAN+rVV10 single point, 13 runs (spin-polarised): from 22 s (18 atoms, 48 k-points) to 50 s (36 atoms, 16 k-points) on 16 vCPUs (AMD EPYC), summing to 6.6 min."]}}